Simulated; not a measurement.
{"formula": "Sr6Mn5O15", "space_group": "R32", "property": "phonon spectrum", "method": {"name": "harmonic phonons by finite displacements in r²SCAN+U", "program": "The DFT code for the forces and phonopy 4.13 for the interpolation, with our own scripts for the force constants and sums", "known_error": "In our tests of r²SCAN on magnetic insulators, mostly with a U, the highest optical frequency at Γ, without any longitudinal shift, was typically 1% from the measured one and at worst 35% (17 crystals), and the entropy, which lacks the spins' part, up to 22% too low (4)."}, "notes": ["The force constants are from frozen waves at 4 distinct wavevectors, on a superlattice that is at least 13 Å across.", "The LO–TO splitting is from Born charges and ε∞ found by perturbation theory with PBEsol+U, on the crystal as relaxed in PBEsol+U, with a U of 3.9 eV on Mn, so the longitudinal modes and the highest frequency are less sure than the rest.", "The optical frequencies at Γ are without the shift of the longitudinal modes.", "The sums over the modes are given whether or not the crystal survives to each temperature, and leave out anharmonicity, thermal expansion and the spins' part.", "An instability between the calculated wavevectors could be missed, as could a weak one to a uniform strain.", "The Debye temperature is that of a Debye spectrum with the same mean frequency, and can lie far from the usual one, which rests on the sound waves.", "The dispersion's lines are in the reciprocal axes of the conventional cell, and run from Γ up to the wave that doubles the primitive cell. A point with * is interpolated, which is least sure for the lowest branches, and can make a real mode imaginary. At ζ = 0 the longitudinal modes have their shift for that direction.", "Wavevectors q are in the reciprocal axes of the conventional cell.", "The remaining notes are on the crystal's structure and ground state.", "In our tests on oxides, the gap in r²SCAN with a U missed measured ones by 0.5 eV on average, and was about as often too wide as too narrow.", "r²SCAN+U can choose the wrong magnetic order, or give one to a crystal that really has none."], "structure": {"cell": {"a": 9.561, "c": 12.683}, "sites": [["Sr", "9d", 0.3546, 0, 0], ["Sr", "9e", 0.6679, 0, 0.5], ["Mn", "3a", 0, 0, 0], ["Mn", "6c", 0, 0, 0.2057], ["Mn", "6c", 0, 0, 0.4037], ["O", "9e", 0.1523, 0, 0.5], ["O", "18f", 0.0116, 0.1635, 0.1246], ["O", "18f", 0.0095, 0.8484, 0.6868]], "relaxed_in": "r²SCAN+U (U = 1.7 eV on Mn)", "starting_structure": "a guess, made by putting other elements into another crystal's structure, and relaxing or resizing it with learned potentials"}, "values": {"has_imaginary_modes": false, "highest_frequency_cm-1": 719, "optical_frequencies_at_gamma_cm-1": [76, 80, 80, 97, 98, 98, 103, 113, 113, 114, 128, 128, 144, 144, 144, 149, 162, 165, 165, 172, 180, 180, 184, 184, 203, 203, 208, 210, 210, 238, 248, 278, 278, 286, 287, 287, 294, 332, 337, 337, 355, 355, 371, 371, 393, 393, 407, 412, 412, 415, 424, 424, 440, 440, 453, 467, 467, 478, 490, 534, 556, 556, 566, 566, 606, 606, 611, 611, 622, 625, 642, 642, 670, 682, 703], "highest_longitudinal_frequency_at_gamma_cm-1": 713, "frequencies_at_zone_boundary_cm-1": {"q = (0, 1/2, 1)": [61, 69, 81, 83, 88, 91, 92, 95, 98, 102, 106, 109, 114, 128, 129, 138, 142, 148, 151, 153, 155, 165, 173, 175, 183, 189, 192, 195, 200, 206, 207, 207, 237, 253, 277, 282, 289, 289, 304, 313, 334, 337, 341, 351, 359, 364, 378, 381, 393, 408, 410, 413, 416, 419, 421, 437, 440, 460, 462, 468, 474, 503, 542, 552, 564, 572, 580, 596, 597, 604, 611, 630, 646, 657, 668, 691, 700, 709], "q = (1/2, 0, 1/2)": [63, 73, 76, 77, 82, 93, 94, 102, 102, 106, 112, 118, 119, 130, 132, 136, 140, 142, 147, 151, 158, 159, 162, 166, 177, 183, 189, 195, 204, 206, 211, 222, 224, 259, 262, 284, 294, 308, 315, 319, 328, 331, 337, 356, 362, 365, 372, 384, 395, 400, 409, 414, 419, 424, 437, 442, 449, 455, 464, 468, 482, 489, 543, 553, 566, 568, 575, 585, 608, 611, 620, 628, 630, 665, 671, 682, 699, 704], "q = (0, 0, 3/2)": [75, 82, 82, 90, 90, 96, 108, 108, 108, 109, 113, 113, 127, 127, 132, 133, 133, 133, 133, 136, 152, 162, 162, 162, 186, 186, 189, 189, 194, 194, 208, 224, 224, 267, 267, 280, 310, 310, 317, 317, 334, 335, 335, 357, 357, 367, 367, 384, 384, 399, 414, 414, 419, 419, 438, 438, 441, 444, 461, 461, 470, 484, 547, 547, 567, 567, 572, 583, 583, 628, 636, 636, 655, 670, 674, 674, 694, 713]}, "dispersion_cm-1": {"(ζ, 0, 0)": {"ζ = 0": [0, 0, 0, 76, 80, 83, 97, 98, 100, 103, 113, 114, 119, 128, 128, 144, 144, 149, 149, 162, 165, 165, 172, 180, 180, 184, 203, 203, 208, 210, 210, 238, 248, 256, 278, 279, 286, 287, 287, 294, 332, 337, 340, 355, 355, 371, 372, 393, 393, 407, 412, 413, 415, 424, 425, 440, 441, 453, 467, 468, 478, 490, 534, 556, 559, 566, 568, 606, 608, 611, 622, 625, 639, 642, 669, 682, 693, 703], "ζ = 3/4*": [60, 72, 76, 83, 85, 91, 93, 98, 103, 105, 111, 113, 118, 124, 129, 135, 136, 141, 147, 152, 157, 162, 164, 169, 180, 189, 195, 198, 201, 208, 210, 217, 237, 254, 278, 281, 288, 293, 305, 308, 334, 338, 341, 352, 357, 368, 375, 380, 393, 409, 411, 413, 415, 420, 421, 438, 440, 459, 464, 466, 473, 502, 542, 553, 566, 572, 572, 588, 598, 606, 630, 635, 645, 657, 669, 688, 694, 714], "ζ = 3/2": [61, 69, 81, 83, 88, 91, 92, 95, 98, 102, 106, 109, 114, 128, 129, 138, 142, 148, 151, 153, 155, 165, 173, 175, 183, 189, 192, 195, 200, 206, 207, 207, 237, 253, 277, 282, 289, 289, 304, 313, 334, 337, 341, 351, 359, 364, 378, 381, 393, 408, 410, 413, 416, 419, 421, 437, 440, 460, 462, 468, 474, 503, 542, 552, 564, 572, 580, 596, 597, 604, 611, 630, 646, 657, 668, 691, 700, 709]}, "(ζ, ζ, 0)": {"ζ = 0": [0, 0, 0, 76, 80, 83, 97, 98, 100, 103, 113, 114, 119, 128, 128, 144, 144, 149, 149, 162, 165, 165, 172, 180, 180, 184, 203, 203, 208, 210, 210, 238, 248, 256, 278, 279, 286, 287, 287, 294, 332, 337, 340, 355, 355, 371, 372, 393, 393, 407, 412, 413, 415, 424, 425, 440, 441, 453, 467, 468, 478, 490, 534, 556, 559, 566, 568, 606, 608, 611, 622, 625, 639, 642, 669, 682, 693, 703], "ζ = 1/3*": [48, 61, 80, 81, 88, 88, 94, 97, 99, 105, 110, 116, 120, 126, 134, 139, 140, 144, 145, 149, 157, 158, 163, 176, 180, 190, 196, 197, 206, 208, 209, 230, 238, 253, 281, 281, 286, 289, 299, 305, 335, 336, 341, 351, 357, 367, 377, 383, 393, 408, 411, 412, 418, 418, 423, 438, 439, 460, 464, 470, 471, 501, 539, 553, 569, 572, 578, 593, 594, 609, 613, 628, 647, 657, 668, 689, 698, 708], "ζ = 1/2": [61, 69, 81, 83, 88, 91, 92, 95, 98, 102, 106, 109, 114, 128, 129, 138, 142, 148, 151, 153, 155, 165, 173, 175, 183, 189, 192, 195, 200, 206, 207, 207, 237, 253, 277, 282, 289, 289, 304, 313, 334, 337, 341, 351, 359, 364, 378, 381, 393, 408, 410, 413, 416, 419, 421, 437, 440, 460, 462, 468, 474, 503, 542, 552, 564, 572, 580, 596, 597, 604, 611, 630, 646, 657, 668, 691, 700, 709]}, "(0, 0, ζ)": {"ζ = 0": [0, 0, 0, 77, 80, 80, 97, 98, 98, 107, 113, 113, 123, 128, 128, 144, 144, 144, 149, 164, 165, 165, 172, 180, 180, 184, 184, 203, 203, 209, 210, 210, 248, 249, 278, 278, 286, 287, 287, 294, 337, 337, 355, 355, 365, 371, 371, 393, 393, 412, 412, 415, 424, 424, 438, 440, 440, 467, 467, 478, 490, 498, 556, 556, 566, 566, 606, 606, 611, 611, 616, 624, 625, 642, 642, 669, 703, 713], "ζ = 3/4*": [52, 53, 77, 79, 87, 88, 92, 99, 99, 109, 111, 113, 124, 127, 129, 134, 138, 140, 147, 154, 160, 161, 166, 169, 189, 191, 194, 194, 199, 206, 207, 208, 212, 271, 274, 276, 287, 306, 308, 312, 327, 338, 344, 357, 359, 367, 372, 381, 395, 396, 412, 413, 420, 424, 429, 438, 442, 460, 462, 466, 476, 508, 547, 555, 563, 569, 584, 584, 604, 605, 628, 632, 645, 650, 667, 682, 692, 719], "ζ = 3/2": [75, 82, 82, 90, 90, 96, 108, 108, 108, 109, 113, 113, 127, 127, 132, 133, 133, 133, 133, 136, 152, 162, 162, 162, 186, 186, 189, 189, 194, 194, 208, 224, 224, 267, 267, 280, 310, 310, 317, 317, 334, 335, 335, 357, 357, 367, 367, 384, 384, 399, 414, 414, 419, 419, 438, 438, 441, 444, 461, 461, 470, 484, 547, 547, 567, 567, 572, 583, 583, 628, 636, 636, 655, 670, 674, 674, 694, 713]}}, "density_of_states": {"bin_width_cm-1": 40, "percent_of_modes": [0, 4, 12, 11, 10, 6, 3, 6, 6, 6, 8, 6, 1, 3, 6, 5, 3, 4]}, "mean_frequency_cm-1": 328, "mean_frequency_by_element_cm-1": {"Sr": 130, "Mn": 317, "O": 410}, "debye_temperature_of_the_mean_frequency_K": 629, "widest_gap_cm-1": 25, "branch_groups": [{"branches": 62, "range_cm-1": [0, 509], "kinetic_energy_percent": {"O": 51, "Sr": 29, "Mn": 20}}, {"branches": 16, "range_cm-1": [534, 719], "kinetic_energy_percent": {"O": 85, "Mn": 15}}], "zero_point_energy_meV_per_atom": 60.9, "vibrational_free_energy_meV_per_atom": {"50 K": 61, "100 K": 59, "200 K": 48, "298 K": 30, "600 K": -64, "1000 K": -245}, "vibrational_entropy_J_per_K_mol_atoms": {"50 K": 1.6, "100 K": 5.9, "200 K": 14.5, "298 K": 21.7, "600 K": 36.9, "1000 K": 49.2}, "isochoric_heat_capacity_J_per_K_mol_atoms": {"50 K": 3.7, "100 K": 9.0, "200 K": 16.0, "298 K": 19.7, "600 K": 23.4, "1000 K": 24.3}, "isochoric_specific_heat_at_298_K_J_per_g_K": 0.493, "mean_on_site_force_constant_N_per_m": {"Sr": 103, "Mn": 423, "O": 186}, "rms_displacement_along_one_axis_at_298_K_Å": {"Sr": 0.089, "Mn": 0.069, "O": 0.093}, "rms_displacement_along_one_axis_at_0_K_Å": {"Sr": 0.041, "Mn": 0.037, "O": 0.059}, "rms_displacement_by_axis_at_298_K_Å": {"Sr": {"c": 0.096, "perpendicular to c": 0.085}, "Mn": {"c": 0.063, "perpendicular to c": 0.072}, "O": {"c": 0.084, "perpendicular to c": 0.097}}}, "ground_state": {"method": "r²SCAN+U", "program": "dft", "energy_above_hull_meV_per_atom": 17, "magnetic_order": "antiferromagnetic"}, "notes_on_the_results": {"notes": ["The zone's boundary is listed only where a wave doubles the cell. The softest mode there has 53% of its kinetic energy on Sr, 25% on Mn and 22% on O, and moves the atoms mostly along c. Sr moves furthest.", "The forces are those of its calculated antiferromagnetic order at 0 K."]}, "run_times": {"this_property": ["r²SCAN+U single point, 124 runs (spin-polarised): from 44 s (52 atoms, 4×4×4 k-mesh) to 5.8 min (104 atoms, 32 k-points) on 16 vCPUs, summing to 4.6 h.", "PBEsol+U single point (52 atoms, 16 k-points, spin-polarised): 24 s on 4 vCPUs (AMD EPYC).", "PBEsol+U single point (52 atoms, 4×4×4 k-mesh, spin-polarised): 26 s on 16 vCPUs (AMD EPYC).", "PBEsol+U relaxation (52 atoms, 16 k-points, spin-polarised, 6 steps): 22 s on 16 vCPUs (AMD EPYC).", "PBEsol+U single point with band energies, 2 runs (52 atoms, 4×4×4 k-mesh, spin-polarised): 38 s (bands at 28 k-points) and 57 s (bands at 26 k-points) on 16 vCPUs (AMD EPYC).", "PBEsol+U DFPT permittivity and Born charges with their ground state (52 atoms, 50 k-points, further k-points of its own for the field's response, spin-polarised): 1.8 min on 16 vCPUs (AMD EPYC).", "phonopy, phonon spectrum and thermal properties from given force constants (26 atoms): 4 s on 4 vCPUs (AMD EPYC).", "phonopy, phonon density of states from given force constants (26 atoms): 3 s on 4 vCPUs (AMD EPYC).", "phonopy, phonon dispersion from given force constants (26 atoms): 2 s on 4 vCPUs (AMD EPYC).", "Together these used 75 vCPU-hours."]}}